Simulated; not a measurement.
{"formula": "LaTeS", "space_group": "P4/nmm", "property": "relaxed structure and formation energy", "method": {"name": "r²SCAN+rVV10", "program": "dft"}, "notes": ["A learned potential took the relaxation's first steps, and DFT finished it. No distortion of lower symmetry was looked for, except any that an order of spins or orbitals brings, so the crystal may be unstable against one.", "The values with spin–orbit coupling rest on a further run, with no atom moved. All the others leave it out.", "The hull is built from a list of measured and predicted phases of these elements, in the same method. Most of those were relaxed by a learned potential and then loosely by DFT, which in a few left the potential's cell as it was.", "The states at the Fermi level are averaged over about 0.1 eV.", "The formation energy is relative to double hcp La, trigonal Te and orthorhombic S₈.", "Our list of phases has no other structure of this formula, so none was compared."], "structure": {"origin_choice": 2, "cell": {"a": 4.333, "c": 8.63}, "sites": [["La", "2c", 0.25, 0.25, 0.3023], ["Te", "2a", 0.75, 0.25, 0], ["S", "2c", 0.25, 0.25, 0.6334]], "relaxed_in": "r²SCAN+rVV10", "before_relaxation": {"source": "a calculated one from the Alexandria database", "space_group": "P4/nmm", "origin_choice": 2, "cell": {"a": 4.333, "c": 8.72}, "sites": [["La", "2c", 0.25, 0.25, 0.3064], ["Te", "2a", 0.75, 0.25, 0], ["S", "2c", 0.25, 0.25, 0.6338]]}}, "values": {"formation_energy_eV_per_atom": -1.903, "energy_above_hull_meV_per_atom": 64, "cohesive_energy_eV_per_atom": 5.17, "band_gap_eV": 0.0, "states_at_fermi_level_per_eV_per_atom": 0.22, "unenhanced_sommerfeld_coefficient_mJ_per_K2_per_mol_of_atoms": 0.53, "density_g_per_cm3": 6.12, "volume_Å3_per_atom": 27.01, "magnetic_order": "none", "formation_energy_with_spin_orbit_eV_per_atom": -1.9, "band_gap_with_spin_orbit_eV": 0.0, "states_at_fermi_level_with_spin_orbit_per_eV_per_atom": 0.23, "dimensions_of_bonding": 3, "is_polar": false, "nearest_neighbours_Å": {"La–S": 2.86, "Te–Te": 3.06}, "neighbours": {"La": "5 S (1 at 2.86 and 4 at 3.11 Å) and 4 Te at 3.39 Å", "Te": "4 Te at 3.06 Å and 4 La at 3.39 Å", "S": "5 La (1 at 2.86 and 4 at 3.11 Å)"}, "lowest_mixture_of_other_formulas": [{"formula": "La2S3", "space_group": "Pnma", "share_of_atoms": 0.556, "formation_energy_eV_per_atom": -2.538, "structure_is_from": "the Materials Project"}, {"formula": "LaTe3", "space_group": "Cmcm", "share_of_atoms": 0.444, "formation_energy_eV_per_atom": -1.253, "structure_is_from": "the Materials Project"}], "energy_above_that_mixture_meV_per_atom": 64}, "notes_on_the_results": {"notes": ["Through its 4 Te and 5 S, La shares faces with 4 La, edges with 8 La, and corners with 4 La.", "No lower state came from starting with parallel spins."], "on_the_method": {"known_error": "On compounds with a large volume per atom in our tests, it missed measured formation enthalpies by 0.06 eV per atom and volumes by 1.7% on average. Its competing phases and elements may have used any of our builds. Put on one zero, their energies agreed within 0.13 meV per atom in nine of ten, but about one magnetic run in fifty ended in another state."}}, "run_times": {"relaxation_and_ground_state": ["The learned potential PET-MAD, first guess at the structure, which DFT may not use (6 atoms): 11 s on 4 vCPUs (AMD EPYC).", "r²SCAN+rVV10 single point, 5 runs (6 atoms): from 7 s (192 k-points, light settings) to 13 s (512 k-points) on 4 vCPUs, summing to 56 s.", "r²SCAN+rVV10 relaxation (6 atoms, 216 k-points, 6 steps): 18 s on 4 vCPUs (AMD EPYC).", "r²SCAN+rVV10 relaxation (6 atoms, 512 k-points, 5 steps): 9 s on 16 vCPUs (AMD EPYC).", "r²SCAN+rVV10 single point with band energies (6 atoms, 294 k-points, bands at 144 k-points): 6 s on 16 vCPUs (AMD EPYC).", "r²SCAN+rVV10 single point with density of states (6 atoms, 128 k-points, 1,024-point k-mesh for the density of states): 18 s on 4 vCPUs (AMD EPYC).", "r²SCAN+rVV10+SOC single point with density of states (6 atoms, 128 k-points, 1,024-point k-mesh for the density of states): 15 s on 16 vCPUs (AMD EPYC).", "Together these used 15 vCPU-minutes."]}}